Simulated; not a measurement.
{"formula": "Co3Ni2Rh2", "space_group": "C2/m", "property": "Bader charges", "method": {"name": "r²SCAN, with Bader's analysis of the density", "program": "our DFT code", "known_error": "In our tests on over 100 crystals, our DFT code's and VASP's mean charges of an element differed by 0.01 e in the median, and by about 0.3 e at most, in perchlorates, where our DFT code's match a calculation with all the electrons."}, "notes": ["A Bader charge is not an oxidation state: in a salt it's usually smaller, and in an alloy it also counts how the atoms share the space.", "Our own script averages the atoms' charges, and gives any maximum of the density on a bond between two like atoms of a non-metal or metalloid to those atoms.", "Electrons between the atoms, as in an electride, count as an atom's unless the density has a maximum there.", "The remaining notes are on the crystal's structure and ground state.", "r²SCAN puts the magnetic metals Cr, Fe and Co too low in energy beside many of their compounds, so one that has been made can seem unstable, most of all where that element is among its competing phases.", "r²SCAN can give a metal moments that are too large, or that the real one lacks, and can choose the wrong order."], "caution": "The crystal's structure or ground state is in some doubt; see the notes after the results.", "structure": {"cell": {"a": 10.819, "b": 2.596, "c": 6.247, "beta": 110.01}, "sites": [["Co", "2a", 0, 0, 0], ["Co", "4i", 0.2881, 0, 0.8667], ["Ni", "4i", 0.4208, 0, 0.2714], ["Rh", "4i", 0.1371, 0, 0.4218]], "relaxed_in": "r²SCAN", "starting_structure": "a calculated one from the Alexandria database"}, "values": {"mean_charges_e": {"Co": 0.19, "Ni": 0.0, "Rh": -0.28}, "mean_basin_volumes_Å3": {"Co": 10.7, "Ni": 10.8, "Rh": 14.3}}, "ground_state": {"method": "r²SCAN", "program": "our DFT code", "energy_above_hull_meV_per_atom": 55, "magnetic_order": "ferromagnetic"}, "notes_on_the_results": {"notes": ["The remaining notes are on the crystal's structure and ground state.", "The ground state leaves out spin–orbit coupling, which is strong on Rh, and can change or remove the moments, and with them the order and any gap."]}, "run_times": {"this_property": ["Our DFT code, r²SCAN single point with Bader charges (7 atoms, 1,152 k-points, spin-polarised): 51 s on 16 vCPUs (Intel Xeon)."]}}